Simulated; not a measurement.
{"what": "the F 1s, Si 2p and O 1s XPS lines at a defect", "defect": "a dangling bond on Si, backed by three Si", "passivant": "F", "place": "0.9 Å into the Si from interface 2, Si(001) under SiO₂", "stack": "SiO₂ on Si(001) (model 3)", "series": ["XPS lines: F on the dangling bonds in a stack of SiO₂ on Si(001) (model 3)"], "model": "The clean cell has 208 atoms and is 10.9 × 10.9 Å in the plane. It repeats 18 Å of Si and 12 Å of amorphous SiO₂, with no vacuum. In the plane the Si has r²SCAN's lattice constant (a = 5.444 Å). The film is one small, fully bonded network of about 2.2 g/cm³, which stands in for the glass. The channel's atoms with one, two and three bonds to O number 2, 5 and 2 at interface 1, and 2, 5 and 0 at interface 2. The cell is one of 48 networks that were annealed by switching bonds under a model of springs, with six H atoms on chosen sorts of site. The learned potential PET-MAD relaxed the lowest, and r²SCAN chose among eight for a low energy, a clean gap, a small field in the channel and a usual density. The cell was aged until 47 anneals and pushes with PET-MAD proposed nothing that r²SCAN put 0.01 eV lower. r²SCAN then relaxed its atoms and its period. A real interface has many local structures, and this is only one. The disorder of so small a cell leaves a built-in field of about 0.5 V/nm in the film, in HSE06, which shifts its levels with depth.", "method": "XPS binding energies by ΔSCF in VASP 6.6.1, with plane waves to 420 eV and PAW potentials, in the screened hybrid HSE06, the meta-GGA r²SCAN and the GGA PBEsol, each self-consistent. A binding energy is the total energy with one core electron taken from one atom, less the ground state's, with the atoms held. The valence electrons relax about the hole. The hole is spherical and has no spin, and the other core electrons are frozen, so there are no multiplets, spin–orbit splittings, satellites or widths. The structures were relaxed beforehand in our DFT code's HSE06. The runs have the one k-point (¼, ¼, ¼). The electron leaves the cell, and the hole's periodic images are removed by this study's own solution of Komsa and Pasquarello's model, with the layers' calculated optical permittivities. That leaves a lone hole at its nearest interface, with the thick layer on each side going on for ever, and with any layer of under 8.5 Å between them as it is. No layer has free carriers. The defect has the lowest form that a search found near its site, from starts that were built by rule or proposed by learned potentials. It's named as it was built, and its bonds show what it became. Only a few of the added and near atoms have a hole. Most near ones were picked for a bond to an added atom or for the largest change of their potential in our DFT code, so they aren't typical. Each charge has the spin that a search for lower electronic states found in our DFT code, and keeps it with the hole. Of the charges that stayed at the defect, those given are up to three that HSE06 has lowest as the Fermi level crosses the gap of Si, with the one at its top, and the neutral one of a bare O vacancy. None under −4 was tried, and those over +4 only for some impurities and added protons. The defect's own images are removed by that model too, with static permittivities, and its cell is lined up with the clean stack at the far atoms. The PAW files are F, H, O and Si_GW. VASP's warning from BRMIX comes once, as a charged cell's run starts from neutral atoms' densities, and is harmless there. Where mixing didn't settle, a run went on by direct minimisation, and any error from FEXCP is that first try's.", "known_errors": "Against measurements, this study's HSE06 values (r²SCAN's at metals) were off on average by 0.32 eV (28.4%) in 55 shifts of atoms at interfaces or defects (with the right sign in 50 of the 51 of 0.3 eV or more), 0.33 eV (12.1%) in 16 shifts between layers (with the right sign in 16 of the 16 of 0.3 eV or more) and 0.42 eV (42% of a typical shift of 1 eV) in 38 lines counted from another element's or from a metal's Fermi level. Our marks are 25% with nine right signs in ten for each of the first two groups, and 0.5 eV for the third. By those, the first misses. Without GeO₂'s values, whose miss led us to change Ge's PAW file, the first group was 0.29 eV (26.6%) off, and the first misses. 49 more measured values have no calculated one. A measured peak's assignment to a bonding is itself often inferred, and some were measured on another shell, as Ga's and Ge's 3d. Of the shifts in the first two groups, Si's 36 were 0.20 eV (10.8%) off; O's 12 were 0.50 eV (32.1%) off. As a test of the frozen core, HSE06's shifts between gas molecules were set against all-electron ΔSCF in PySCF: F 1s was, on average over 9 shifts, 0.05 eV (3%) off, mostly too large; Si 2p was, on average over 5 shifts, 0.26 eV (12%) too large; O 1s was, on average over 15 shifts, 0.02 eV (1%) off. In r²SCAN, a cell of twice the area moved six shifts in three clean stacks by up to 0.04 eV (4% of a shift of 1 eV), and a 4 × 4 mesh of k-points by up to 0.01. A shift between two layers includes this model's interface dipole. Its error can only be judged from the band offsets, which have the functional's own error too. In our DFT code's HSE06 its barrier for holes from Si into amorphous SiO₂, as a mean over its interfaces, is 0.69 eV (15%) under the median of 4 laboratories' measurements. Over this study's defects the size checks average 0.02, 0.03 and 0.07 eV at charges 0, ±1 and ±2 (about 9, 3 and 6% of the initial-state changes), though far-reaching forms have none. At ±3 and ±4, where few have one, the correction for the defect's images averages 0.4 eV (25%). No higher charge has one, so those are the least sure. ", "conventions": "A shift is positive where the binding energy is higher, and counts from a layer's mean line in the clean stack: Si 2p from that of the Si and O 1s from that of the amorphous SiO₂. A mean line is that of the layer's regular inner atoms, with their mean initial state and the mean screening of up to three of them. A shift's initial-state part is that of the core's Kohn–Sham level in the ground state, and its final-state part is the rest, which comes from how the hole is screened. Each binding energy is calculated as a difference from the same line in a gas, and put on an absolute scale by the measured F 1s at 694.23 eV in HF (as given in Huang, J. Chem. Theory Comput., 20, 7990, 2024), Si 2p at 107.3 eV in SiH₄ (as given in Ozaki, arXiv:1607.05544, 2016) and O 1s at 539.9 eV in H₂O (as given in Huang, J. Chem. Theory Comput., 20, 7990, 2024). A shift uses no measured value. The valence edge of Si is its bulk's, at the layer's middle in the clean stack, in each functional's own bands, and a crystal's includes spin–orbit coupling. Its distance from this cell's last filled level is our DFT code's, with r²SCAN's for PBEsol. A measurement from the Fermi level is higher by that level's height over the edge. An IAO charge is an atom's charge in our DFT code's intrinsic atomic orbitals, in HSE06, without the hole. Atoms keep their numbers in the clean stack. A depth counts from the plane that divides two layers, which an interface's own atoms can lie on either side of. Both interfaces are Si(001) under SiO₂. Added atoms follow the last. A change is an atom's binding energy with the defect, less its own in the clean stack. Places in Å count from the defect's centre, with z across the layers.", "mean_lines_of_the_clean_stack": [{"line": "Si 2p", "layer": "Si", "inner_atoms": 72, "of_which_a_hole_counts_in_the_mean": 1, "shift_eV": "the zero", "Si 2p binding energy from the valence edge of Si, eV": {"HSE06": 99.15, "r²SCAN": 99.28, "PBEsol": 99.6}, "standard_deviation_of_their_initial_state_shifts_in_PBEsol_eV": 0.08, "slope_of_the_layer's_initial_state_shifts_along_z_in_PBEsol_eV_per_nm": -0.02, "part of the line that is screening by the other layers, in the continuum model, eV": 0.02}, {"line": "Si 2p", "layer": "amorphous SiO₂", "inner_atoms": 17, "of_which_a_hole_counts_in_the_mean": 3, "shift_eV": {"HSE06": 4.18, "r²SCAN": 4.29, "PBEsol": 3.9}, "Si 2p binding energy from the valence edge of Si, eV": {"HSE06": 103.33, "r²SCAN": 103.57, "PBEsol": 103.5}, "standard_deviation_of_their_initial_state_shifts_in_PBEsol_eV": 0.23, "slope_of_the_layer's_initial_state_shifts_along_z_in_PBEsol_eV_per_nm": 0.71, "part of the line that is screening by the other layers, in the continuum model, eV": -0.23}, {"line": "O 1s", "layer": "amorphous SiO₂", "inner_atoms": 27, "of_which_a_hole_counts_in_the_mean": 3, "shift_eV": "the zero", "O 1s binding energy from the valence edge of Si, eV": {"HSE06": 532.31, "r²SCAN": 532.62, "PBEsol": 532.79}, "standard_deviation_of_their_initial_state_shifts_in_PBEsol_eV": 0.16, "slope_of_the_layer's_initial_state_shifts_along_z_in_PBEsol_eV_per_nm": 0.71, "part of the line that is screening by the other layers, in the continuum model, eV": -0.23}], "the_same_atoms_in_the_clean_stack": [{"atom": "Si7", "place": "0.8 Å into the Si from interface 2", "bonds_angstrom": {"H110": 1.479, "Si15": 2.362, "Si16": 2.375, "Si8": 2.413}, "iao_charge": 0.1, "Si 2p shift, eV": {"HSE06": 0.16, "r²SCAN": 0.17, "PBEsol": 0.11}, "parts_of_PBEsol's_shift_eV": {"initial_state": -0.08, "final_state": 0.19}}, {"atom": "O186", "place": "2.2 Å into the amorphous SiO₂ from interface 2", "bonds_angstrom": {"Si128": 1.607, "Si116": 1.612}, "bond_angles_degrees": [158], "iao_charge": -0.92, "O 1s shift, eV": {"HSE06": -0.08, "r²SCAN": -0.08, "PBEsol": -0.08}, "parts_of_PBEsol's_shift_eV": {"initial_state": 0.16, "final_state": -0.24}}], "with_the_defect": [{"charge": "0", "net_spin_moment_mu_B": 0, "Fermi levels at which our DFT code's HSE06 has it lowest of the charges that stayed at the defect, in eV over the valence edge of Si where that layer comes nearest, in a gap of 1.13 eV": [0.0, 1.13], "place": "0.1 Å into the Si from interface 2", "new_bonds_angstrom": {"Si7–F209": 1.61}, "atoms_with_a_hole": [{"atom": "F209", "which": "added", "place": "0.7 Å into the amorphous SiO₂ from interface 2", "bonds_angstrom": {"Si7": 1.608}, "iao_charge": -0.53, "F 1s binding energy from the valence edge of Si, eV": {"HSE06": 684.99, "r²SCAN": 685.34, "PBEsol": 685.43}}, {"atom": "Si7", "which": "bonded to the added F", "place": "0.8 Å into the Si from interface 2", "bonds_angstrom": {"F209": 1.608, "Si15": 2.358, "Si16": 2.385, "Si8": 2.421}, "iao_charge": 0.62, "Si 2p shift, eV": {"HSE06": 1.24, "r²SCAN": 1.23, "PBEsol": 1.09}, "parts_of_PBEsol's_shift_eV": {"initial_state": 0.78, "final_state": 0.31}, "change_eV": {"HSE06": 1.08, "r²SCAN": 1.06, "PBEsol": 0.98}, "parts_of_PBEsol's_change_eV": {"initial_state": 0.86, "final_state": 0.12}}, {"atom": "O186", "which": "3.2 Å from the defect's centre", "place": "2.2 Å into the amorphous SiO₂ from interface 2", "bonds_angstrom": {"Si128": 1.602, "Si116": 1.605}, "bond_angles_degrees": [162], "iao_charge": -0.92, "O 1s shift, eV": {"HSE06": -0.19, "r²SCAN": -0.18, "PBEsol": -0.18}, "parts_of_PBEsol's_shift_eV": {"initial_state": -0.03, "final_state": -0.15}, "change_eV": {"HSE06": -0.11, "r²SCAN": -0.09, "PBEsol": -0.1}, "parts_of_PBEsol's_change_eV": {"initial_state": -0.19, "final_state": 0.09}}], "near_atoms_angstrom": {"Si7": [0.17, 0.07, 0.78], "F209": [-0.17, -0.07, -0.78], "Si8": [1.89, 1.78, 0.73], "Si15": [-1.72, 0.87, 1.94], "Si16": [1.03, -1.84, 1.92], "O175": [-2.03, -2.17, -0.35], "O185": [2.11, 2.24, -0.85], "O186": [-0.23, -2.24, -2.28], "Si128": [-1.79, -2.08, -1.96], "O167": [-2.43, -0.71, -2.52], "O146": [2.35, -1.51, -2.34], "O170": [-0.9, 2.67, -2.63], "O161": [-2.71, 2.67, -0.74], "Si116": [1.16, -2.34, -3.08], "Si23": [-0.44, 2.22, 3.38], "Si24": [2.42, -0.56, 3.33], "Si14": [1.02, 3.51, 2.07], "Si11": [3.71, 0.85, 1.94], "O159": [0.13, 0.85, -4.41]}, "PBEsol's initial-state changes of the near atoms' lines, with no hole, eV": {"Si7 2p": 0.86, "Si8 2p": -0.01, "Si15 2p": -0.04, "Si16 2p": 0.01, "O175 1s": -0.04, "O185 1s": 0.01, "O186 1s": -0.19, "Si128 2p": -0.08, "O167 1s": -0.12, "O146 1s": -0.06, "O170 1s": -0.05, "O161 1s": 0.0, "Si116 2p": -0.09, "Si23 2p": 0.03, "Si24 2p": 0.05, "Si14 2p": 0.01, "Si11 2p": 0.02, "O159 1s": -0.06}}], "agreement_of_the_functionals_on_the_changes": {"margin": 0.1, "all methods": {"on_each_atom's_sign": {"agree": 1, "disagree": 0, "too_close_to_tell": 1}, "on_each_pair's_order": {"agree": 1, "disagree": 0}}, "r²SCAN against HSE06": {"on_each_atom's_sign": {"agree": 1, "disagree": 0, "too_close_to_tell": 1}, "on_each_pair's_order": {"agree": 1, "disagree": 0}, "mean_difference": 0.0, "mean_absolute_difference_as_percent_of_the_mean_size": 3.4, "mean_absolute_difference_in_changes_between_atoms_as_percent_of_their_mean_size": 3.4}, "PBEsol against HSE06": {"on_each_atom's_sign": {"agree": 1, "disagree": 0, "too_close_to_tell": 1}, "on_each_pair's_order": {"agree": 1, "disagree": 0}, "mean_difference": -0.045, "mean_absolute_difference_as_percent_of_the_mean_size": 9.2, "mean_absolute_difference_in_changes_between_atoms_as_percent_of_their_mean_size": 9.2}}, "median minutes for one hole on 32 CPUs, with each functional starting from the last one's orbitals": {"PBEsol": 2.2, "r²SCAN": 3.1, "HSE06": 10.7}, "run_times": ["single points of the ground state in VASP, in PBEsol, then r²SCAN, then HSE06, 2 runs (208 atoms): 1,377 to 1,495 s each on 32 vCPUs (AMD EPYC, Intel Xeon).", "single points with a core hole in VASP, in PBEsol, then r²SCAN, then HSE06, 12 runs (208 atoms): 746 to 1,474 s each on 32 vCPUs (AMD EPYC, Intel Xeon)."]}